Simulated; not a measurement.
{"material": "amorphous SiO₂/largely crystalline HfO₂ with an oxide layer of 50% Be and 50% Ga", "family": "dipole layers between amorphous silica and largely crystalline hafnia", "design": {"dopant": "Be", "codopant": "Ga", "share": 50}, "added_cations_1e14_per_cm2": {"Be": 3.63, "Ga": 3.63}, "method": "Learned potentials made this structure. NEP89 quenched the two films, and PET-MAD relaxed them, and then, with every mass set to 25 u, melted the middle of the stack at 5000 K, held it at 3200 K for 4.5 ps, cooled it to 1400 K in 9 ps and then to 100 K, and relaxed it. r²SCAN at 500 eV (PAW, Γ point, dipole correction) then relaxed it for up to 12 steps, towards 0.12 eV/Å. Atoms tagged 0 stayed where the potentials put them, and those tagged 2 moved as one body. The undoped stacks' and crystalline oxides' values were calculated beforehand in the DFT code, with the same PAW files. A threshold shift is the vacuum step of a blank, which is the same stack with a layer of HfO₂, less this stack's.", "check_against_measurements": "This method missed its check: for six elements, differences between mean shifts were 0.32 V off, where 0.25 was allowed and predicting no change gives 0.44. That supports a large change's direction, and not its size. The other quantities are unchecked. No measured shift was compared for Be. No measured shift was compared for Ga.", "limits": "There is no silicon channel, gate metal or fixed charge, and the layer was put at the interface by hand. The potentials have no explicit long-range electrostatics. PET-MAD's energies favour large dipoles more than r²SCAN's do, so it probably exaggerates differences between layers. The slab's free faces can set its gap. The melt's height is fixed by an assumed volume for each oxide, which the added thickness mostly repeats.", "note": "This is one small glass. Its step scatters from glass to glass by 0.6 to 1.2 V, depending on the layer, so only the mean of many is a prediction. A state's shares are as the DFT code divides it among the atoms, and another division would give other shares.", "zero_of_the_shifts": "The blank only adds HfO₂ to HfO₂, which should shift nothing, yet its vacuum step lies 0.26 ± 0.05 V from that of the stack with no layer, for an unknown cause. So the zero of these shifts is unsure by about that much, and those from the blank were mostly more negative than the measured ones.", "threshold_shift_of_all_cells_V": {"mean": 0.03, "standard_error": 0.076, "cells": 126, "mean_from_the_stack_with_no_layer": 0.293}, "r2SCAN": {"vacuum_step_hafnia_less_silica_eV": -3.139, "slab_gap_eV": 3.115, "highest_filled_state_shares": {"O": 0.95, "Si": 0.02, "Hf": 0.0, "Be": 0.02, "Ga": 0.01}, "lowest_empty_state_shares": {"O": 0.41, "Si": 0.0, "Hf": 0.58, "Be": 0.0, "Ga": 0.01}, "threshold_shift_V": 1.14, "largest_force_left_eV_per_angstrom": 0.352, "dopants": {"Be": {"effective_coordination_number": 3.1, "oxygen_bond_angstrom": 1.552, "share_of_its_oxygens_on_Si": 0.54, "share_of_its_oxygens_on_Hf": 0.54}, "Ga": {"effective_coordination_number": 3.93, "oxygen_bond_angstrom": 1.861, "share_of_its_oxygens_on_Si": 0.5, "share_of_its_oxygens_on_Hf": 0.5}}, "Si_O_Si_bridges": 42, "oxygens_on_one_Si": 13, "O_O_bonds": 0}, "HSE06_on_that_structure": {"vacuum_step_hafnia_less_silica_eV": -3.311, "slab_gap_eV": 4.154}, "structure_from_the_learned_potentials": {"cell_angstrom": [10.5, 10.5, 28.0], "elements": "O O O O Si O O Si O O O Si O O Si O O Si O O O O O O O O O O Si O Si O Si O O Si O Si O O O O Si O Si O O Si O O Si Si Si O O Si O O O O O Si Si O Si Si O Si Si Si O O O O O O O O O O O Hf Hf O Hf Hf O O O O O O O O O O O O O Hf O Hf O Hf O O O Hf O O O O Hf O O O O O Hf O Hf O Hf Hf Hf Hf Hf Hf Hf Hf O O O Hf Hf O O Hf O O O Hf O Hf O O O Be O O Ga Be O Ga O O Ga Ga Be Be O O", "tags": "101111010100111100110011010010011000100010010101010101110000000101001001112111112221212111222121222222121211122211112212112111112122122222221112111111111111111111", "positions_angstrom": [[0.923, 1.857, 10.03], [8.316, 8.392, 5.557], [2.577, 2.77, 12.149], [10.135, 0.001, 13.19], [9.226, 1.411, 13.412], [10.077, 2.324, 12.305], [6.318, 6.711, 5.379], [3.46, 1.456, 11.952], [1.421, 1.264, 5.632], [9.355, 2.059, 17.263], [6.534, 1.057, 6.057], [5.37, 5.598, 6.07], [4.318, 9.317, 10.158], [2.43, 5.53, 12.422], [8.625, 7.454, 10.993], [8.974, 2.959, 14.358], [9.181, 1.003, 5.699], [1.27, 0.757, 8.929], [8.057, 4.841, 15.704], [8.895, 1.143, 10.315], [0.269, 9.429, 5.833], [5.67, 9.144, 5.865], [7.436, 6.912, 11.955], [3.086, 7.582, 8.695], [2.613, 5.385, 7.673], [3.996, 5.577, 10.061], [7.86, 4.992, 8.235], [8.038, 2.604, 7.415], [3.579, 6.288, 11.505], [3.978, 0.631, 5.833], [2.709, 4.539, 6.289], [9.204, 6.244, 10.109], [2.875, 8.668, 9.89], [3.137, 3.019, 6.586], [5.168, 0.045, 8.131], [8.206, 8.943, 8.457], [1.646, 9.742, 9.621], [0.126, 0.5, 6.216], [1.202, 4.577, 5.697], [2.591, 0.856, 8.003], [2.746, 0.034, 12.381], [9.595, 8.329, 7.879], [6.825, 8.054, 6.14], [4.949, 6.305, 12.41], [2.78, 1.459, 6.502], [3.923, 1.339, 10.364], [8.992, 4.563, 5.895], [6.454, 6.205, 13.021], [10.44, 6.802, 5.905], [6.36, 0.43, 10.49], [10.389, 5.257, 6.378], [10.087, 8.89, 13.29], [3.793, 6.082, 8.514], [9.788, 8.089, 11.924], [9.528, 3.701, 10.052], [7.483, 3.777, 14.6], [3.939, 5.173, 5.402], [8.042, 10.459, 7.892], [7.034, 8.044, 7.769], [0.086, 0.824, 7.828], [4.993, 6.322, 7.471], [9.786, 8.22, 6.263], [7.77, 4.099, 6.885], [8.13, 8.673, 10.042], [9.235, 4.966, 9.104], [4.979, 0.232, 9.76], [6.305, 4.276, 6.227], [5.329, 0.082, 6.508], [9.967, 2.249, 10.679], [7.97, 1.132, 6.78], [10.423, 5.112, 8.012], [2.785, 7.69, 11.24], [7.743, 1.217, 12.687], [2.472, 5.762, 17.988], [5.855, 7.117, 22.567], [10.006, 5.739, 16.932], [4.686, 3.682, 18.982], [9.773, 3.711, 18.989], [1.985, 3.449, 19.039], [1.741, 0.442, 18.092], [8.618, 1.866, 20.805], [1.898, 8.863, 22.194], [4.484, 0.114, 21.094], [4.745, 1.659, 12.9], [9.731, 3.616, 21.094], [6.033, 5.381, 18.421], [5.896, 5.361, 20.611], [1.084, 4.248, 13.944], [6.548, 7.015, 14.491], [7.284, 6.858, 17.802], [8.297, 7.112, 22.62], [3.045, 0.114, 22.618], [3.369, 5.364, 20.806], [6.474, 2.603, 15.012], [0.604, 7.116, 22.566], [7.099, 0.298, 18.129], [5.855, 3.613, 22.569], [0.647, 8.862, 20.609], [3.045, 3.613, 22.621], [1.897, 5.363, 22.193], [8.296, 0.113, 22.618], [7.15, 8.863, 22.195], [8.648, 0.542, 15.071], [1.898, 1.862, 22.194], [2.424, 8.516, 17.572], [0.646, 5.364, 20.607], [9.908, 0.101, 18.916], [0.669, 8.933, 18.469], [4.948, 7.138, 18.898], [3.368, 1.865, 20.805], [8.62, 8.863, 20.805], [8.617, 5.365, 20.804], [8.664, 7.041, 15.913], [7.113, 3.458, 18.245], [1.165, 3.457, 16.773], [9.943, 8.813, 16.92], [8.296, 3.615, 22.621], [5.896, 1.856, 20.612], [3.423, 7.001, 16.607], [0.645, 1.855, 20.61], [3.197, 3.831, 17.5], [4.16, 1.938, 17.184], [7.148, 1.862, 22.196], [6.218, 8.702, 18.234], [3.396, 10.41, 17.127], [0.62, 5.307, 18.517], [0.606, 2.053, 18.456], [10.287, 4.304, 15.366], [4.483, 3.615, 21.098], [5.752, 1.841, 18.494], [3.045, 7.113, 22.619], [5.896, 8.862, 20.611], [4.895, 8.758, 16.71], [9.734, 0.115, 21.092], [7.148, 5.364, 22.196], [3.368, 8.864, 20.804], [0.605, 3.616, 22.563], [4.483, 7.116, 21.095], [5.856, 0.115, 22.567], [0.604, 0.114, 22.566], [4.724, 10.489, 18.893], [8.79, 0.058, 17.031], [9.993, 6.183, 14.494], [9.734, 7.114, 21.092], [10.384, 7.143, 19.043], [7.505, 8.941, 16.412], [2.8, 0.004, 15.341], [8.6, 3.156, 18.071], [1.09, 8.326, 13.734], [2.186, 6.161, 15.448], [6.189, 1.254, 13.754], [7.845, 9.664, 14.815], [3.741, 8.072, 14.509], [5.464, 8.515, 14.808], [4.707, 5.282, 16.885], [8.88, 8.516, 14.358], [1.322, 6.319, 13.848], [2.631, 9.489, 13.819], [2.056, 3.97, 12.775], [7.628, 0.887, 11.06], [6.934, 4.675, 13.343], [6.379, 9.963, 14.274]]}, "structure_after_r2SCAN": {"cell_angstrom": [10.5, 10.5, 28.0], "elements": "O O O O Si O O Si O O O Si O O Si O O Si O O O O O O O O O O Si O Si O Si O O Si O Si O O O O Si O Si O O Si O O Si Si Si O O Si O O O O O Si Si O Si Si O Si Si Si O O O O O O O O O O O Hf Hf O Hf Hf O O O O O O O O O O O O O Hf O Hf O Hf O O O Hf O O O O Hf O O O O O Hf O Hf O Hf Hf Hf Hf Hf Hf Hf Hf O O O Hf Hf O O Hf O O O Hf O Hf O O O Be O O Ga Be O Ga O O Ga Ga Be Be O O", "tags": "101111010100111100110011010010011000100010010101010101110000000101001001112111112221212111222121222222121211122211112212112111112122122222221112111111111111111111", "positions_angstrom": [[0.998, 1.91, 9.998], [8.316, 8.392, 5.557], [2.735, 2.953, 12.07], [9.965, 0.005, 12.854], [9.212, 1.486, 13.223], [10.2, 2.37, 12.251], [6.318, 6.711, 5.379], [3.402, 1.522, 11.859], [1.421, 1.264, 5.632], [9.485, 2.683, 16.858], [6.534, 1.057, 6.057], [5.37, 5.598, 6.07], [4.27, 9.392, 10.193], [2.334, 5.62, 12.35], [8.601, 7.466, 10.937], [8.894, 3.228, 14.095], [9.181, 1.003, 5.699], [1.27, 0.757, 8.929], [7.896, 5.038, 15.496], [8.977, 1.178, 10.242], [0.269, 9.429, 5.833], [5.67, 9.144, 5.865], [7.339, 7.01, 11.842], [3.129, 7.609, 8.677], [2.613, 5.385, 7.673], [3.964, 5.605, 10.072], [7.86, 4.992, 8.235], [8.038, 2.604, 7.415], [3.487, 6.373, 11.448], [3.978, 0.631, 5.833], [2.709, 4.539, 6.289], [9.165, 6.251, 10.082], [2.854, 8.71, 9.838], [3.137, 3.019, 6.586], [5.168, 0.045, 8.131], [8.206, 8.943, 8.457], [1.603, 9.744, 9.586], [0.126, 0.5, 6.216], [1.202, 4.577, 5.697], [2.591, 0.856, 8.003], [2.455, 0.209, 12.169], [9.595, 8.329, 7.879], [6.825, 8.054, 6.14], [4.824, 6.486, 12.388], [2.78, 1.459, 6.502], [3.983, 1.433, 10.32], [8.992, 4.563, 5.895], [6.343, 6.351, 12.901], [10.44, 6.802, 5.905], [6.377, 0.45, 10.456], [10.389, 5.257, 6.378], [10.064, 8.941, 13.147], [3.793, 6.082, 8.514], [9.793, 7.976, 11.895], [9.555, 3.734, 10.072], [7.413, 3.928, 14.392], [3.939, 5.173, 5.402], [8.042, 10.459, 7.892], [7.034, 8.044, 7.769], [0.086, 0.824, 7.828], [4.993, 6.322, 7.471], [9.786, 8.22, 6.263], [7.77, 4.099, 6.885], [8.148, 8.729, 10.045], [9.235, 4.966, 9.104], [4.987, 0.268, 9.737], [6.305, 4.276, 6.227], [5.329, 0.082, 6.508], [10.039, 2.285, 10.623], [7.97, 1.132, 6.78], [10.423, 5.112, 8.012], [2.695, 7.762, 11.19], [7.727, 1.483, 12.471], [2.53, 6.254, 17.757], [5.979, 7.647, 22.296], [9.936, 5.945, 16.701], [4.774, 4.182, 18.71], [9.89, 4.177, 18.742], [2.093, 3.977, 18.813], [1.948, 0.935, 17.973], [8.742, 2.395, 20.534], [2.022, 9.392, 21.922], [4.608, 0.643, 20.823], [4.584, 1.333, 12.97], [9.855, 4.145, 20.823], [6.081, 5.861, 18.16], [6.02, 5.89, 20.34], [1.121, 4.261, 13.908], [6.507, 7.212, 14.347], [7.365, 7.197, 17.429], [8.421, 7.641, 22.348], [3.169, 0.643, 22.347], [3.493, 5.894, 20.535], [6.443, 2.729, 14.837], [0.728, 7.645, 22.294], [7.221, 0.856, 17.9], [5.979, 4.143, 22.298], [0.771, 9.391, 20.337], [3.17, 4.143, 22.35], [2.021, 5.893, 21.922], [8.42, 0.642, 22.346], [7.274, 9.392, 21.924], [8.777, 0.836, 14.786], [2.022, 2.391, 21.922], [2.585, 8.988, 17.349], [0.77, 5.894, 20.336], [10.014, 0.717, 18.682], [0.846, 9.518, 18.187], [5.101, 7.652, 18.646], [3.492, 2.394, 20.534], [8.744, 9.392, 20.533], [8.741, 5.894, 20.532], [8.509, 7.037, 15.604], [7.222, 3.938, 18.018], [1.34, 3.762, 16.547], [10.34, 9.74, 16.584], [8.42, 4.144, 22.35], [6.02, 2.385, 20.34], [3.471, 7.444, 16.33], [0.769, 2.384, 20.338], [3.258, 4.324, 17.222], [4.248, 2.417, 16.917], [7.272, 2.391, 21.924], [6.326, 9.256, 17.944], [3.499, 10.898, 16.843], [0.676, 5.849, 18.256], [0.766, 2.555, 18.205], [10.254, 4.354, 15.211], [4.607, 4.144, 20.826], [5.854, 2.35, 18.209], [3.17, 7.642, 22.348], [6.02, 9.391, 20.34], [5.03, 9.238, 16.412], [9.858, 0.644, 20.821], [7.272, 5.893, 21.924], [3.492, 9.393, 20.533], [0.729, 4.145, 22.292], [4.607, 7.645, 20.824], [5.98, 0.644, 22.296], [0.728, 0.643, 22.294], [4.867, 10.955, 18.601], [8.939, 0.622, 16.805], [9.945, 6.207, 14.254], [9.858, 7.644, 20.821], [10.463, 7.694, 18.701], [7.738, 9.415, 16.369], [2.714, 0.313, 15.134], [8.713, 3.704, 17.797], [1.069, 8.469, 13.644], [2.249, 6.433, 15.261], [6.225, 1.392, 13.545], [7.995, 9.86, 14.761], [3.75, 8.404, 14.324], [5.484, 8.815, 14.512], [4.76, 5.775, 16.618], [8.917, 8.63, 14.301], [1.264, 6.456, 13.726], [2.528, 9.738, 13.656], [2.052, 4.064, 12.71], [7.664, 0.974, 10.908], [6.754, 4.807, 13.185], [6.591, 10.133, 14.096]]}, "run_times": ["melt and quench of 2 cells with the learned potential PET-MAD, 64 runs (162 atoms): 2,162 to 5,181 s each on 4 vCPUs (AMD EPYC, Intel Xeon).", "r²SCAN relaxation, 127 runs (162 atoms): 99 to 544 s each on 16 vCPUs (AMD EPYC, Intel Xeon).", "HSE06 single point, 4 runs (162 atoms): 390 to 727 s each on 16 vCPUs (AMD EPYC, Intel Xeon)."]}